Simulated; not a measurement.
{"formula": "C20H13N3S", "space_group": "P-1", "property": "refractive index and optical absorption", "method": {"name": "r²SCAN+rVV10 by independent particles, moved to HSE06's gap, without excitons, local fields, phonons or spin–orbit coupling", "program": "dft", "known_error": "In our tests on three crystals of molecules or rare-gas atoms the refractive index was 6 to 9% too high, partly because their relaxed cells are denser than the measured ones."}, "notes": ["Local fields, which are strong in a molecule or a molecular ion, would lower the index most along its bonds, and can halve the birefringence.", "The onsets rest on HSE06's gap, which is too narrow in such crystals, and leave out excitons, which lower a real edge and so take back much of that error, or reverse it. In our two tests, that gap lay 0.3 and 0.4 eV above the measured edge of absorption.", "Coordinates of k are in the reciprocal axes of the conventional cell.", "The remaining notes are on the crystal's structure and ground state.", "In a crystal of molecules, the gap in r²SCAN+rVV10 was typically 35 to 45% narrower than by G₀W₀ in our tests."], "structure": {"cell": {"a": 8.006, "b": 9.76, "c": 10.168, "alpha": 75.33, "beta": 79.49, "gamma": 84.21}, "sites": [["C", "2i", -0.0013, 0.1452, 0.2965], ["C", "2i", 0.0119, 0.5291, 0.1827], ["C", "2i", 0.0281, 0.1843, 0.1522], ["C", "2i", 0.0272, 0.6742, 0.3406], ["C", "2i", 0.0627, 0.4121, 0.7066], ["C", "2i", 0.0646, 0.8704, 0.9229], ["C", "2i", 0.1223, 0.9503, 0.6307], ["C", "2i", 0.1772, 0.5562, 0.1175], ["C", "2i", 0.1878, 0.9663, 0.8522], ["C", "2i", 0.1943, 0.7045, 0.2761], ["C", "2i", 0.2154, 0.0052, 0.7064], ["C", "2i", 0.2669, 0.6446, 0.1639], ["C", "2i", 0.301, 0.042, 0.8967], ["C", "2i", 0.3086, 0.7907, 0.3062], ["C", "2i", 0.3872, 0.1829, 0.5283], ["C", "2i", 0.393, 0.1242, 0.7819], ["C", "2i", 0.4363, 0.1907, 0.3008], ["C", "2i", 0.4625, 0.7968, 0.2218], ["C", "2i", 0.4826, 0.3864, 0.3833], ["C", "2i", 0.4937, 0.3259, 0.2721], ["H", "2i", 0.0295, 0.2818, 0.5726], ["H", "2i", 0.0409, 0.8414, 0.0344], ["H", "2i", 0.0598, 0.5401, 0.8513], ["H", "2i", 0.0717, 0.1911, 0.3528], ["H", "2i", 0.1246, 0.2584, 0.0986], ["H", "2i", 0.1445, 0.9801, 0.5196], ["H", "2i", 0.192, 0.4345, 0.6568], ["H", "2i", 0.2344, 0.5102, 0.0321], ["H", "2i", 0.2781, 0.8467, 0.3877], ["H", "2i", 0.3196, 0.0316, 1.0014], ["H", "2i", 0.433, 0.1381, 0.219], ["H", "2i", 0.4601, 0.6168, 0.832], ["H", "2i", 0.4846, 0.5049, 0.63], ["N", "2i", 0.3404, 0.1043, 0.6639], ["N", "2i", 0.3832, 0.1174, 0.429], ["N", "2i", 0.4278, 0.316, 0.5122], ["S", "2i", 0.4726, 0.6972, 0.0997]], "relaxed_in": "r²SCAN+rVV10", "starting_structure": "a measured one from the Crystallography Open Database"}, "values": {"refractive_index_at_long_wavelengths": 1.95, "electronic_permittivity": 3.82, "refractive_index_at_589_nm": 2.08, "refractive_index_at_589_nm_by_polarisation": {"at 46° from b": 1.66, "at 10° from c": 2.05, "at 37° from a": 2.45}, "birefringence_at_long_wavelengths": 0.612, "birefringence_at_589_nm": 0.795, "abbe_number": 8.4, "onset_of_direct_absorption_at_1_per_μm_eV": 3.18, "onset_above_band_gap_eV": 0.01, "onset_of_direct_absorption_at_10_per_μm_eV": 3.26, "direct_absorption_at_589_nm_per_μm": 0, "efficiency_of_an_ideal_solar_cell_0.5_μm_thick_by_direct_absorption_percent": 3.0}, "ground_state": {"method": "r²SCAN+rVV10", "program": "dft", "energy_above_hull_meV_per_atom": 224, "magnetic_order": "none"}, "notes_on_the_results": {"notes": ["Every transition is moved up by 0.62 eV, which makes the least direct gap 3.18 eV, as in HSE06. That is also its band gap, to within 0.02 eV.", "The transition across r²SCAN+rVV10's least direct gap, at the zone-boundary point k = (0.5, 0, 0.5), is allowed: its Kane energy 2|p|²/m is 2.03 eV, as a mean over polarisations.", "Some polarisation reaches 1 per μm at 3.18 eV, and at 3.49 eV all of them do, a spread of 0.32 eV. The first polarisation lies at 35° from a and the last at 34° from b, 88° apart.", "Up to 10 eV, the mean ε₂, smoothed by 0.1 eV, has peaks of 5.2 at 3.6 eV, 2.8 at 4.5 eV, 3.8 at 5.7 eV and 1.2 at 8.0 eV.", "Sunlight (AM1.5G) offers 1.1 mA/cm² above the band gap of 3.17 eV, of which a film 500 nm thick on a mirror, with no reflection at its front, absorbs 1.1. With only the radiative loss of a perfect absorber with that gap, a film's efficiency would be 3.0%.", "The remaining notes are on the crystal's structure and ground state.", "Its volume ends 6% smaller than in the measured structure from which it began. The calculation leaves out thermal and zero-point expansion."]}, "run_times": {"this_property": ["HSE06 single point with band energies (74 atoms, 12 k-points, bands at 7 k-points): 81 s on 32 vCPUs (Intel Xeon).", "r²SCAN+rVV10 single point with independent-particle optics (74 atoms, 30 k-points, 295 bands, k·p interpolation between the k-points): 2.4 min on 16 vCPUs (Intel Xeon).", "r²SCAN+rVV10 single point with independent-particle optics (74 atoms, 30 k-points, 1 k-point for the optics, 104 empty bands): 61 s on 16 vCPUs (Intel Xeon).", "Together these used 98 vCPU-minutes."]}}